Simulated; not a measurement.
{"formula": "CaMg14NiO16", "space_group": "Pmmm", "property": "relaxed structure and formation energy", "method": {"name": "r²SCAN+U (U = 2.4 eV on Ni)", "program": "dft", "known_error": "On oxides and halides with a U in our tests, it missed measured formation enthalpies by 0.03 eV per atom and volumes by 1% on average. Its competing phases and elements may have used any of our builds. Put on one zero, their energies agreed within 0.13 meV per atom in nine of ten, but about one magnetic run in fifty ended in another state."}, "notes": ["A learned potential took the relaxation's first steps, and DFT finished it. No distortion of lower symmetry was looked for, except any that an order of spins or orbitals brings, so the crystal may be unstable against one.", "The hull is built from a list of measured and predicted phases of these elements, in the same method. Most of those were relaxed by a learned potential and then loosely by DFT, which in a few left the potential's cell as it was.", "The energies of the metals with a U, and of O₂, F₂ and Cl₂, each have a shift that is fitted to measured formation enthalpies.", "A label such as Mg1 counts that element's sites, in the structure's order.", "The formation energy is relative to fcc Ca, hcp Mg, Ni's fitted energy and O₂'s fitted energy.", "In our tests on oxides of divalent Mn or Ni, the gap in r²SCAN with a U was mostly too narrow, by up to 1.8 eV.", "r²SCAN+U can choose the wrong magnetic order, or give one to a crystal that really has none."], "values": {"formation_energy_eV_per_atom": -2.915, "energy_above_hull_meV_per_atom": 37, "band_gap_eV": 4.11, "density_g_per_cm3": 3.75, "volume_Å3_per_atom": 9.61, "magnetic_order": "antiferromagnetic", "kind_of_order_is_decided_in_this_method": true, "net_moment_μB_per_formula_unit": 0.0, "dimensions_of_bonding": 3, "is_polar": false, "nearest_neighbours_Å": {"Mg–O": 2.01, "Ni–O": 2.01, "Ca–O": 2.13}, "neighbours": {"Ca": "6 O (2 at 2.13, 2 at 2.23 and 2 at 2.24 Å) [CaO₆ octahedron]", "Mg1 and Mg2": "6 O at 2.01 to 2.14 Å [MgO₆ octahedron]", "Mg3, Mg4, Mg5, Mg6 and Mg7": "6 O at 2.06 to 2.18 Å [MgO₆ octahedron, angles 87 to 94°]", "Ni": "6 O (2 at 2.01, 2 at 2.13 and 2 at 2.15 Å) [NiO₆ octahedron]", "O1": "2 Ca at 2.13 Å and 4 Mg (2 at 2.17 and 2 at 2.18 Å)", "O2, O4, O6 and O9": "6 Mg at 2.07 to 2.14 Å", "O3": "4 Mg (2 at 2.06 and 2 at 2.12 Å) and 2 Ni at 2.13 Å", "O5": "1 Ni at 2.01 Å, 4 Mg (2 at 2.14 and 2 at 2.15 Å) and 1 Ca at 2.23 Å", "O7": "5 Mg (1 at 2.01, 2 at 2.14 and 2 at 2.16 Å) and 1 Ca at 2.24 Å", "O8": "5 Mg (3 at 2.09 and 2 at 2.13 Å) and 1 Ni at 2.15 Å"}, "shortest_distances_of_other_pairs_Å": {"Mg–Mg": 2.96, "Mg–Ni": 2.97, "Ca–Mg": 3.04}, "lowest_mixture_of_other_formulas": [{"formula": "MgO", "space_group": "Fm-3m", "share_of_atoms": 0.688, "formation_energy_eV_per_atom": -3.047, "structure_is_from": "the Materials Project"}, {"formula": "Mg3NiO4", "space_group": "Pm-3m", "share_of_atoms": 0.25, "formation_energy_eV_per_atom": -2.607, "structure_is_from": "the Materials Project"}, {"formula": "CaO", "space_group": "Fm-3m", "share_of_atoms": 0.062, "formation_energy_eV_per_atom": -3.293, "structure_is_from": "the Materials Project"}], "energy_above_that_mixture_meV_per_atom": 37}, "structure": {"cell": {"a": 4.269, "b": 8.483, "c": 8.49}, "sites": [["Ca", "1a", 0, 0, 0], ["Mg", "1c", 0, 0, 0.5], ["Mg", "1g", 0, 0.5, 0.5], ["Mg", "2o", 0.5, 0.2567, 0], ["Mg", "2p", 0.5, 0.251, 0.5], ["Mg", "2s", 0.5, 0, 0.2556], ["Mg", "2t", 0.5, 0.5, 0.2494], ["Mg", "4u", 0, 0.2538, 0.2529], ["Ni", "1e", 0, 0.5, 0], ["O", "1b", 0.5, 0, 0], ["O", "1d", 0.5, 0, 0.5], ["O", "1f", 0.5, 0.5, 0], ["O", "1h", 0.5, 0.5, 0.5], ["O", "2m", 0, 0.2627, 0], ["O", "2n", 0, 0.2528, 0.5], ["O", "2q", 0, 0, 0.2637], ["O", "2r", 0, 0.5, 0.2537], ["O", "4v", 0.5, 0.2504, 0.2496]], "relaxed_in": "r²SCAN+U (U = 2.4 eV on Ni)", "before_relaxation": {"source": "a calculated one from the Materials Project", "space_group": "Pmmm", "cell": {"a": 4.319, "b": 8.58, "c": 8.59}, "sites": [["Ca", "1a", 0, 0, 0], ["Mg", "1c", 0, 0, 0.5], ["Mg", "1g", 0, 0.5, 0.5], ["Mg", "2o", 0.5, 0.2568, 0], ["Mg", "2p", 0.5, 0.251, 0.5], ["Mg", "2s", 0.5, 0, 0.2557], ["Mg", "2t", 0.5, 0.5, 0.2497], ["Mg", "4u", 0, 0.254, 0.253], ["Ni", "1e", 0, 0.5, 0], ["O", "1b", 0.5, 0, 0], ["O", "1d", 0.5, 0, 0.5], ["O", "1f", 0.5, 0.5, 0], ["O", "1h", 0.5, 0.5, 0.5], ["O", "2m", 0, 0.263, 0], ["O", "2n", 0, 0.2526, 0.5], ["O", "2q", 0, 0, 0.2634], ["O", "2r", 0, 0.5, 0.2539], ["O", "4v", 0.5, 0.2506, 0.2496]]}}, "notes_on_the_results": {"notes": ["Through its 6 O, Ca shares edges with 12 Mg, and corners with 2 Ca (Ca–O–Ca 180°), 2 Mg and 2 Ni. Through its 6 O, each Mg shares edges with 0 to 2 Ca, 8 to 12 Mg and 0 to 2 Ni, and corners with 0 to 2 Ca, 4 to 6 Mg (Mg–O–Mg 175 to 180°) and 0 to 2 Ni. Through its 6 O, Ni shares edges with 12 Mg, and corners with 2 Ca, 2 Mg and 2 Ni (Ni–O–Ni 180°).", "Another structure of this formula, one from the Materials Project in space group P4/mmm, is level with the crystal, and has nearly the same volume.", "Occupations of the d shells' natural orbitals, out of 1 for each spin, with U = 2.4 eV on Ni: Ni, majority 1.00 × 4, 0.99 and minority 1.00 × 3, 0.18, 0.14.", "Whether the band gap is direct is left open, since the calculated cell, of 64 atoms, is nearly 32 copies of a smaller one, whose bands it folds together."]}, "run_times": {"relaxation_and_ground_state": ["The learned potential PET-OMat, first guess at the structure, which DFT may not use (32 atoms): 8 s on 4 vCPUs (AMD EPYC).", "r²SCAN+U single point, 3 runs (32 atoms, 32 k-points): from 15 s (light settings) to 32 s (spin-polarised) on 4 vCPUs (AMD EPYC), summing to 70 s.", "r²SCAN+U single point, 10 runs (spin-polarised): from 9 s (32 atoms, 54 k-points, light settings) to 31 s (64 atoms, 72 k-points) on 16 vCPUs (AMD EPYC), summing to 2.5 min.", "r²SCAN+U relaxation (32 atoms, 32 k-points, spin-polarised, 5 steps): 15 s on 16 vCPUs (AMD EPYC).", "r²SCAN+U single point with band energies, 2 runs (64 atoms, 72 k-points, spin-polarised): 92 s (bands at 36 k-points) and 1.7 min (bands at 51 k-points) on 16 vCPUs (AMD EPYC).", "Together these used 1.7 vCPU-hours."]}}